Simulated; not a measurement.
{"formula": "Zr2Mn3Si4", "space_group": "P2_1/c", "property": "magnetic ground state among collinear orders", "method": {"name": "r²SCAN", "program": "dft", "known_error": "On metals of V to Ni other than oxides and halides in our tests, it told rightly whether a magnet has a net moment or is an antiferromagnet in 82 of 96, made strong magnets' net moments 14% too large on average, and gave moments to 13 of 22 that have no magnetic order. Its competing phases and elements may have used any of our builds. Put on one zero, their energies agreed within 0.13 meV per atom in nine of ten, but about one magnetic run in fifty ended in another state."}, "notes": ["The moments are spins alone, and a site's is that within a sphere whose radius is about 0.4 of its atom's shortest bond.", "A label such as Mn1 counts that element's sites, in the structure's order.", "Plain r²SCAN's moments in the antiferromagnetic metals that we tested were about right where the measured ones are large, but 1 to 2 μB too high where those are about 2 μB or less. Plain r²SCAN also gives moments, small or large, to many metals that have no magnetic order.", "r²SCAN's large moments on Mn made several metals' volumes over 5% too large in our tests."], "caution": "Some of these results are doubtful; see the notes after them.", "structure": {"cell": {"a": 6.556, "b": 6.627, "c": 6.517, "beta": 109.74}, "sites": [["Zr", "4e", 0.3086, 0.1722, 0.4384], ["Mn", "2a", 0, 0, 0], ["Mn", "4e", 0.2563, 0.6647, 0.254], ["Si", "4e", 0.0048, 0.6291, 0.8698], ["Si", "4e", 0.4142, 0.5464, 0.6388]], "relaxed_in": "r²SCAN", "starting_structure": "a calculated one from the Alexandria database"}, "values": {"magnetic_order": "antiferromagnetic", "kind_of_order_is_decided_in_this_method": true, "net_moment_μB_per_formula_unit": 0.0, "site_moments_μB": {"Zr": [0.05, -0.05], "Mn1": [3.08, -3.08], "Mn2": [2.83, -2.83], "Si1": [0.08, -0.08], "Si2": [0.04, -0.04]}, "list_of_orders": [{"order": "the ground state's order (spins opposed in none of the Mn1–Mn2 pairs at 2.88 Å, half of the Mn2–Mn2 pairs at 4.37 Å and none of the Mn1–Mn1 pairs at 4.63 Å)", "energy_meV_per_magnetic_atom": -14.8}, {"order": "parallel spins", "energy_meV_per_magnetic_atom": 0}, {"order": "spins opposed in half of the Mn1–Mn2 pairs at 2.88 Å, all of the Mn2–Mn2 pairs at 4.37 Å and none of the Mn1–Mn1 pairs at 4.63 Å", "energy_meV_per_magnetic_atom": 35}, {"order": "spins opposed in all of the Mn1–Mn2 pairs at 2.88 Å, half of the Mn2–Mn2 pairs at 4.37 Å and none of the Mn1–Mn1 pairs at 4.63 Å", "energy_meV_per_magnetic_atom": 119}]}, "ground_state": {"method": "r²SCAN", "program": "dft", "energy_above_hull_meV_per_atom": 17}, "notes_on_the_results": {"notes": ["By their coarse meshes of k-points, the list's energies can be several meV off.", "Spins are parallel out to 3.45 Å, and opposed in all of the Mn2–Mn2 pairs at 4.28 Å and in none at 4.42 Å. The spins form (100) layers 1.6 to 3.0 Å apart, three up and three down.", "This is the lowest state found from 18 collinear starts. The list's distances and energies, per Mn, are from rougher runs with fewer k-points, on the structure relaxed from parallel spins. With the two compared states relaxed and with the full k-points, this state lies 25 meV per Mn below parallel spins. The list leaves out further states, from +36 up."]}}